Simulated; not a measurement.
{"formula": "NaY(CO3)F2", "space_group": "Pnma", "property": "shifts of the vibrations at Γ with pressure", "method": {"name": "harmonic modes at Γ, from force constants by perturbation theory in r²SCAN, in cells with 2% less and more volume, with the shape and atoms relaxed", "program": "The DFT code, with our own scripts for the modes and their slopes", "known_error": "In our tests on 14 insulators without moments, half of 62 measured slopes, all under 10 cm⁻¹ per GPa, were met within 0.4, and nine in ten within 1.1."}, "notes": ["A Grüneisen parameter is −d ln ν/d ln V, and a slope is that times the frequency over the bulk modulus, both at zero pressure and 0 K.", "Under 50 cm⁻¹ neither a Grüneisen parameter nor a slope counts as a value, since a small error in the forces can change them much.", "In our tests, two codes' Grüneisen parameters differed by up to 0.15 for lines above 170 cm⁻¹, and mostly by up to 0.4 for those from 90 to 150, and none under 90 was compared. For a line near 90 cm⁻¹ that pressure softens fast, they were −5.9 and −4.4.", "Polar modes are taken at their transverse frequencies.", "The remaining notes are on the crystal's structure and ground state.", "The gap in r²SCAN is typically 20 to 30% too narrow, by our tests."], "values": {"highest_mode_slope_cm-1_per_GPa": 6.4, "highest_mode_gruneisen_parameter": 0.31, "least_gruneisen_parameter_of_modes_from_50_cm-1": -6.4, "modes": [{"frequency_cm-1": 44, "symmetry": "B3g", "allowed_in": "Raman", "gruneisen_parameter": null, "slope_cm-1_per_GPa": null, "kinetic_energy_and_motion": "O 68%, F 17%"}, {"frequency_cm-1": 66, "symmetry": "Au", "allowed_in": "neither Raman nor infrared", "gruneisen_parameter": -6.4, "slope_cm-1_per_GPa": -5.7, "kinetic_energy_and_motion": "Na 44%, O 39%, F 16%"}, {"frequency_cm-1": 69, "symmetry": "Ag", "allowed_in": "Raman", "gruneisen_parameter": -1.1, "slope_cm-1_per_GPa": -1.0, "kinetic_energy_and_motion": "Y 51%, O 23%"}, {"frequency_cm-1": 84, "symmetry": "Au", "allowed_in": "neither Raman nor infrared", "gruneisen_parameter": 0.3, "slope_cm-1_per_GPa": 0.3, "kinetic_energy_and_motion": "Y 42%, O 33%, F 15%"}, {"frequency_cm-1": 87, "symmetry": "B2g", "allowed_in": "Raman", "gruneisen_parameter": 0.0, "slope_cm-1_per_GPa": 0.0, "kinetic_energy_and_motion": "O 39%, Y 34%"}, {"frequency_cm-1": 89, "symmetry": "B1g", "allowed_in": "Raman", "gruneisen_parameter": -6.0, "slope_cm-1_per_GPa": -7.1, "kinetic_energy_and_motion": "O 88%; turns CO₃ groups"}, {"frequency_cm-1": 90, "symmetry": "B1u", "allowed_in": "infrared", "gruneisen_parameter": 0.9, "slope_cm-1_per_GPa": 1.1, "kinetic_energy_and_motion": "Y 50%, O 24%, F 19%"}, {"frequency_cm-1": 102, "symmetry": "Au", "allowed_in": "neither Raman nor infrared", "gruneisen_parameter": -0.7, "slope_cm-1_per_GPa": -1.0, "kinetic_energy_and_motion": "O 39%, Y 33%"}, {"frequency_cm-1": 106, "symmetry": "B2u", "allowed_in": "infrared", "gruneisen_parameter": -1.3, "slope_cm-1_per_GPa": -1.9, "kinetic_energy_and_motion": "O 64%, Y 17%"}, {"frequency_cm-1": 108, "symmetry": "B1g", "allowed_in": "Raman", "gruneisen_parameter": 1.9, "slope_cm-1_per_GPa": 2.7, "kinetic_energy_and_motion": "Na 73%"}, {"frequency_cm-1": 109, "symmetry": "B2u", "allowed_in": "infrared", "gruneisen_parameter": -0.6, "slope_cm-1_per_GPa": -0.9, "kinetic_energy_and_motion": "O 50%, Na 31%, F 16%"}, {"frequency_cm-1": 114, "symmetry": "B3g", "allowed_in": "Raman", "gruneisen_parameter": 0.4, "slope_cm-1_per_GPa": 0.7, "kinetic_energy_and_motion": "Na 68%, O 30%"}, {"frequency_cm-1": 122, "symmetry": "B2g", "allowed_in": "Raman", "gruneisen_parameter": 0.4, "slope_cm-1_per_GPa": 0.7, "kinetic_energy_and_motion": "Y 68%, O 21%"}, {"frequency_cm-1": 128, "symmetry": "B1g", "allowed_in": "Raman", "gruneisen_parameter": 0.9, "slope_cm-1_per_GPa": 1.6, "kinetic_energy_and_motion": "O 63%, Y 15%; shifts CO₃ groups"}, {"frequency_cm-1": 128, "symmetry": "B3g", "allowed_in": "Raman", "gruneisen_parameter": 0.2, "slope_cm-1_per_GPa": 0.3, "kinetic_energy_and_motion": "O 69%; shifts CO₃ groups"}, {"frequency_cm-1": 134, "symmetry": "B2u", "allowed_in": "infrared", "gruneisen_parameter": -0.5, "slope_cm-1_per_GPa": -0.8, "kinetic_energy_and_motion": "O 56%, F 23%"}, {"frequency_cm-1": 135, "symmetry": "Ag", "allowed_in": "Raman", "gruneisen_parameter": 3.2, "slope_cm-1_per_GPa": 5.8, "kinetic_energy_and_motion": "Na 70%"}, {"frequency_cm-1": 139, "symmetry": "B3u", "allowed_in": "infrared", "gruneisen_parameter": 1.5, "slope_cm-1_per_GPa": 2.8, "kinetic_energy_and_motion": "Y 59%, F 32%"}, {"frequency_cm-1": 139, "symmetry": "Au", "allowed_in": "neither Raman nor infrared", "gruneisen_parameter": 0.8, "slope_cm-1_per_GPa": 1.5, "kinetic_energy_and_motion": "O 56%, Na 26%, F 17%; turns CO₃ groups"}, {"frequency_cm-1": 143, "symmetry": "B3u", "allowed_in": "infrared", "gruneisen_parameter": 3.4, "slope_cm-1_per_GPa": 6.5, "kinetic_energy_and_motion": "Na 71%, Y 16%"}, {"frequency_cm-1": 149, "symmetry": "B1g", "allowed_in": "Raman", "gruneisen_parameter": -0.7, "slope_cm-1_per_GPa": -1.5, "kinetic_energy_and_motion": "O 80%; turns CO₃ groups"}, {"frequency_cm-1": 164, "symmetry": "B1u", "allowed_in": "infrared", "gruneisen_parameter": 1.1, "slope_cm-1_per_GPa": 2.5, "kinetic_energy_and_motion": "O 60%, Y 16%"}, {"frequency_cm-1": 164, "symmetry": "Au", "allowed_in": "neither Raman nor infrared", "gruneisen_parameter": 0.7, "slope_cm-1_per_GPa": 1.4, "kinetic_energy_and_motion": "O 63%, Na 24%; turns CO₃ groups"}, {"frequency_cm-1": 167, "symmetry": "B2g", "allowed_in": "Raman", "gruneisen_parameter": 1.6, "slope_cm-1_per_GPa": 3.5, "kinetic_energy_and_motion": "O 51%, Y 36%"}, {"frequency_cm-1": 172, "symmetry": "B3g", "allowed_in": "Raman", "gruneisen_parameter": 0.0, "slope_cm-1_per_GPa": 0.0, "kinetic_energy_and_motion": "O 74%; turns CO₃ groups"}, {"frequency_cm-1": 180, "symmetry": "B2u", "allowed_in": "infrared", "gruneisen_parameter": 1.79, "slope_cm-1_per_GPa": 4.3, "kinetic_energy_and_motion": "F 36%, Na 33%, O 24%"}, {"frequency_cm-1": 184, "symmetry": "Ag", "allowed_in": "Raman", "gruneisen_parameter": 0.98, "slope_cm-1_per_GPa": 2.4, "kinetic_energy_and_motion": "Y 88%"}, {"frequency_cm-1": 198, "symmetry": "Ag", "allowed_in": "Raman", "gruneisen_parameter": 1.47, "slope_cm-1_per_GPa": 3.9, "kinetic_energy_and_motion": "O 45%, Na 35%"}, {"frequency_cm-1": 200, "symmetry": "B1g", "allowed_in": "Raman", "gruneisen_parameter": 1.11, "slope_cm-1_per_GPa": 3.0, "kinetic_energy_and_motion": "F 89%"}, {"frequency_cm-1": 203, "symmetry": "B3u", "allowed_in": "infrared", "gruneisen_parameter": 1.9, "slope_cm-1_per_GPa": 5.2, "kinetic_energy_and_motion": "O 52%, Na 44%"}, {"frequency_cm-1": 210, "symmetry": "Ag", "allowed_in": "Raman", "gruneisen_parameter": 1.98, "slope_cm-1_per_GPa": 5.6, "kinetic_energy_and_motion": "F 49%, O 21%, Na 18%"}, {"frequency_cm-1": 211, "symmetry": "B2g", "allowed_in": "Raman", "gruneisen_parameter": 1.36, "slope_cm-1_per_GPa": 3.9, "kinetic_energy_and_motion": "F 71%"}, {"frequency_cm-1": 216, "symmetry": "B1u", "allowed_in": "infrared", "gruneisen_parameter": 2.11, "slope_cm-1_per_GPa": 6.1, "kinetic_energy_and_motion": "Na 66%"}, {"frequency_cm-1": 221, "symmetry": "B3g", "allowed_in": "Raman", "gruneisen_parameter": 1.32, "slope_cm-1_per_GPa": 3.9, "kinetic_energy_and_motion": "F 63%, O 18%, Y 17%"}, {"frequency_cm-1": 225, "symmetry": "B2g", "allowed_in": "Raman", "gruneisen_parameter": 2.11, "slope_cm-1_per_GPa": 6.4, "kinetic_energy_and_motion": "Na 80%"}, {"frequency_cm-1": 231, "symmetry": "Au", "allowed_in": "neither Raman nor infrared", "gruneisen_parameter": 1.33, "slope_cm-1_per_GPa": 4.1, "kinetic_energy_and_motion": "F 87%; stretches Y–F"}, {"frequency_cm-1": 231, "symmetry": "B3g", "allowed_in": "Raman", "gruneisen_parameter": 0.59, "slope_cm-1_per_GPa": 1.8, "kinetic_energy_and_motion": "Y 50%, F 32%, O 18%"}, {"frequency_cm-1": 232, "symmetry": "B3u", "allowed_in": "infrared", "gruneisen_parameter": 1.03, "slope_cm-1_per_GPa": 3.2, "kinetic_energy_and_motion": "F 60%, Na 19%"}, {"frequency_cm-1": 241, "symmetry": "B1u", "allowed_in": "infrared", "gruneisen_parameter": 1.47, "slope_cm-1_per_GPa": 4.7, "kinetic_energy_and_motion": "F 55%"}, {"frequency_cm-1": 248, "symmetry": "B2u", "allowed_in": "infrared", "gruneisen_parameter": 0.55, "slope_cm-1_per_GPa": 1.8, "kinetic_energy_and_motion": "F 66%, O 32%"}, {"frequency_cm-1": 250, "symmetry": "Ag", "allowed_in": "Raman", "gruneisen_parameter": 2.69, "slope_cm-1_per_GPa": 9.0, "kinetic_energy_and_motion": "Na 59%, O 28%"}, {"frequency_cm-1": 251, "symmetry": "B3u", "allowed_in": "infrared", "gruneisen_parameter": 2.41, "slope_cm-1_per_GPa": 8.1, "kinetic_energy_and_motion": "O 47%, Na 28%; shifts CO₃ groups"}, {"frequency_cm-1": 261, "symmetry": "B3u", "allowed_in": "infrared", "gruneisen_parameter": 2.0, "slope_cm-1_per_GPa": 7.0, "kinetic_energy_and_motion": "O 63%; stretches Y–O"}, {"frequency_cm-1": 262, "symmetry": "B1u", "allowed_in": "infrared", "gruneisen_parameter": 2.68, "slope_cm-1_per_GPa": 9.4, "kinetic_energy_and_motion": "Na 74%, F 18%"}, {"frequency_cm-1": 262, "symmetry": "Ag", "allowed_in": "Raman", "gruneisen_parameter": 2.03, "slope_cm-1_per_GPa": 7.2, "kinetic_energy_and_motion": "O 79%; shifts CO₃ groups"}, {"frequency_cm-1": 264, "symmetry": "B2g", "allowed_in": "Raman", "gruneisen_parameter": 2.39, "slope_cm-1_per_GPa": 8.5, "kinetic_energy_and_motion": "Na 63%, O 18%"}, {"frequency_cm-1": 265, "symmetry": "B2u", "allowed_in": "infrared", "gruneisen_parameter": 0.7, "slope_cm-1_per_GPa": 2.5, "kinetic_energy_and_motion": "F 57%, O 30%"}, {"frequency_cm-1": 266, "symmetry": "Au", "allowed_in": "neither Raman nor infrared", "gruneisen_parameter": 0.63, "slope_cm-1_per_GPa": 2.3, "kinetic_energy_and_motion": "F 62%, O 38%"}, {"frequency_cm-1": 268, "symmetry": "B1g", "allowed_in": "Raman", "gruneisen_parameter": 0.35, "slope_cm-1_per_GPa": 1.3, "kinetic_energy_and_motion": "Y 50%, F 20%, Na 16%"}, {"frequency_cm-1": 283, "symmetry": "B1u", "allowed_in": "infrared", "gruneisen_parameter": 2.1, "slope_cm-1_per_GPa": 8.0, "kinetic_energy_and_motion": "O 57%, F 22%; stretches Y–O"}, {"frequency_cm-1": 289, "symmetry": "Ag", "allowed_in": "Raman", "gruneisen_parameter": 1.71, "slope_cm-1_per_GPa": 6.6, "kinetic_energy_and_motion": "O 53%, Y 28%; shifts CO₃ groups"}, {"frequency_cm-1": 290, "symmetry": "B1u", "allowed_in": "infrared", "gruneisen_parameter": 1.14, "slope_cm-1_per_GPa": 4.4, "kinetic_energy_and_motion": "F 52%, Y 30%, Na 16%; stretches Y–F"}, {"frequency_cm-1": 291, "symmetry": "B2g", "allowed_in": "Raman", "gruneisen_parameter": 1.7, "slope_cm-1_per_GPa": 6.6, "kinetic_energy_and_motion": "O 53%, Y 20%; shifts CO₃ groups"}, {"frequency_cm-1": 296, "symmetry": "B3u", "allowed_in": "infrared", "gruneisen_parameter": 1.89, "slope_cm-1_per_GPa": 7.5, "kinetic_energy_and_motion": "O 52%, Y 24%; shifts CO₃ groups"}, {"frequency_cm-1": 297, "symmetry": "B3g", "allowed_in": "Raman", "gruneisen_parameter": 1.22, "slope_cm-1_per_GPa": 4.8, "kinetic_energy_and_motion": "F 89%; stretches Y–F"}, {"frequency_cm-1": 300, "symmetry": "B1u", "allowed_in": "infrared", "gruneisen_parameter": 1.3, "slope_cm-1_per_GPa": 5.2, "kinetic_energy_and_motion": "O 63%, Y 26%; stretches Y–O"}, {"frequency_cm-1": 300, "symmetry": "B2g", "allowed_in": "Raman", "gruneisen_parameter": 1.42, "slope_cm-1_per_GPa": 5.7, "kinetic_energy_and_motion": "O 52%, Y 24%, F 18%; stretches Y–O"}, {"frequency_cm-1": 307, "symmetry": "B1g", "allowed_in": "Raman", "gruneisen_parameter": 1.4, "slope_cm-1_per_GPa": 5.8, "kinetic_energy_and_motion": "F 86%; stretches Y–F"}, {"frequency_cm-1": 310, "symmetry": "Ag", "allowed_in": "Raman", "gruneisen_parameter": 1.22, "slope_cm-1_per_GPa": 5.1, "kinetic_energy_and_motion": "F 90%; stretches Y–F"}, {"frequency_cm-1": 323, "symmetry": "B3u", "allowed_in": "infrared", "gruneisen_parameter": 1.13, "slope_cm-1_per_GPa": 4.9, "kinetic_energy_and_motion": "F 58%, Y 29%; stretches Y–F"}, {"frequency_cm-1": 325, "symmetry": "B2g", "allowed_in": "Raman", "gruneisen_parameter": 1.03, "slope_cm-1_per_GPa": 4.5, "kinetic_energy_and_motion": "F 72%; stretches Y–F"}, {"frequency_cm-1": 330, "symmetry": "Au", "allowed_in": "neither Raman nor infrared", "gruneisen_parameter": 2.53, "slope_cm-1_per_GPa": 11.2, "kinetic_energy_and_motion": "F 77%, Y 22%; stretches Y–F"}, {"frequency_cm-1": 332, "symmetry": "B2u", "allowed_in": "infrared", "gruneisen_parameter": 2.54, "slope_cm-1_per_GPa": 11.3, "kinetic_energy_and_motion": "F 78%, Y 21%; stretches Y–F"}, {"frequency_cm-1": 356, "symmetry": "B3g", "allowed_in": "Raman", "gruneisen_parameter": 1.68, "slope_cm-1_per_GPa": 8.0, "kinetic_energy_and_motion": "F 81%, Y 19%; stretches Y–F"}, {"frequency_cm-1": 361, "symmetry": "B1g", "allowed_in": "Raman", "gruneisen_parameter": 1.58, "slope_cm-1_per_GPa": 7.7, "kinetic_energy_and_motion": "F 76%, Y 23%; stretches Y–F"}, {"frequency_cm-1": 424, "symmetry": "B2g", "allowed_in": "Raman", "gruneisen_parameter": 1.61, "slope_cm-1_per_GPa": 9.2, "kinetic_energy_and_motion": "F 96%; stretches Y–F"}, {"frequency_cm-1": 426, "symmetry": "Ag", "allowed_in": "Raman", "gruneisen_parameter": 1.52, "slope_cm-1_per_GPa": 8.7, "kinetic_energy_and_motion": "F 98%; stretches Y–F"}, {"frequency_cm-1": 431, "symmetry": "B1u", "allowed_in": "infrared", "gruneisen_parameter": 1.65, "slope_cm-1_per_GPa": 9.6, "kinetic_energy_and_motion": "F 95%; stretches Y–F"}, {"frequency_cm-1": 450, "symmetry": "B3u", "allowed_in": "infrared", "gruneisen_parameter": 1.56, "slope_cm-1_per_GPa": 9.4, "kinetic_energy_and_motion": "F 99%; stretches Y–F"}, {"frequency_cm-1": 680, "symmetry": "Ag", "allowed_in": "Raman", "gruneisen_parameter": 0.26, "slope_cm-1_per_GPa": 2.4, "kinetic_energy_and_motion": "O 93%; bends CO₃ groups"}, {"frequency_cm-1": 681, "symmetry": "B3u", "allowed_in": "infrared", "gruneisen_parameter": 0.27, "slope_cm-1_per_GPa": 2.5, "kinetic_energy_and_motion": "O 93%; bends CO₃ groups"}, {"frequency_cm-1": 692, "symmetry": "B2g", "allowed_in": "Raman", "gruneisen_parameter": 0.29, "slope_cm-1_per_GPa": 2.7, "kinetic_energy_and_motion": "O 92%; bends CO₃ groups"}, {"frequency_cm-1": 692, "symmetry": "B1u", "allowed_in": "infrared", "gruneisen_parameter": 0.3, "slope_cm-1_per_GPa": 2.8, "kinetic_energy_and_motion": "O 92%; bends CO₃ groups"}, {"frequency_cm-1": 769, "symmetry": "Ag", "allowed_in": "Raman", "gruneisen_parameter": 0.28, "slope_cm-1_per_GPa": 2.9, "kinetic_energy_and_motion": "O 91%; bends CO₃ groups"}, {"frequency_cm-1": 769, "symmetry": "B3u", "allowed_in": "infrared", "gruneisen_parameter": 0.28, "slope_cm-1_per_GPa": 2.9, "kinetic_energy_and_motion": "O 91%; bends CO₃ groups"}, {"frequency_cm-1": 777, "symmetry": "B1u", "allowed_in": "infrared", "gruneisen_parameter": 0.31, "slope_cm-1_per_GPa": 3.2, "kinetic_energy_and_motion": "O 90%; bends CO₃ groups"}, {"frequency_cm-1": 780, "symmetry": "B2g", "allowed_in": "Raman", "gruneisen_parameter": 0.31, "slope_cm-1_per_GPa": 3.2, "kinetic_energy_and_motion": "O 90%; bends CO₃ groups"}, {"frequency_cm-1": 824, "symmetry": "B2u", "allowed_in": "infrared", "gruneisen_parameter": -0.04, "slope_cm-1_per_GPa": -0.5, "kinetic_energy_and_motion": "C 79%, O 21%; bends CO₃ groups"}, {"frequency_cm-1": 824, "symmetry": "Au", "allowed_in": "neither Raman nor infrared", "gruneisen_parameter": -0.04, "slope_cm-1_per_GPa": -0.5, "kinetic_energy_and_motion": "C 79%, O 21%; bends CO₃ groups"}, {"frequency_cm-1": 838, "symmetry": "B3g", "allowed_in": "Raman", "gruneisen_parameter": -0.01, "slope_cm-1_per_GPa": -0.1, "kinetic_energy_and_motion": "C 79%, O 21%; bends CO₃ groups"}, {"frequency_cm-1": 838, "symmetry": "B1g", "allowed_in": "Raman", "gruneisen_parameter": -0.01, "slope_cm-1_per_GPa": -0.1, "kinetic_energy_and_motion": "C 78%, O 22%; bends CO₃ groups"}, {"frequency_cm-1": 1118, "symmetry": "B1u", "allowed_in": "infrared", "gruneisen_parameter": 0.27, "slope_cm-1_per_GPa": 4.1, "kinetic_energy_and_motion": "O 99%; stretches C–O symmetrically"}, {"frequency_cm-1": 1119, "symmetry": "B3u", "allowed_in": "infrared", "gruneisen_parameter": 0.28, "slope_cm-1_per_GPa": 4.2, "kinetic_energy_and_motion": "O 99%; stretches C–O symmetrically"}, {"frequency_cm-1": 1121, "symmetry": "Ag", "allowed_in": "Raman", "gruneisen_parameter": 0.28, "slope_cm-1_per_GPa": 4.2, "kinetic_energy_and_motion": "O 99%; stretches C–O symmetrically"}, {"frequency_cm-1": 1121, "symmetry": "B2g", "allowed_in": "Raman", "gruneisen_parameter": 0.27, "slope_cm-1_per_GPa": 4.1, "kinetic_energy_and_motion": "O 99%; stretches C–O symmetrically"}, {"frequency_cm-1": 1430, "symmetry": "Ag", "allowed_in": "Raman", "gruneisen_parameter": 0.27, "slope_cm-1_per_GPa": 5.1, "kinetic_energy_and_motion": "C 72%, O 28%; stretches C–O antisymmetrically"}, {"frequency_cm-1": 1431, "symmetry": "B1u", "allowed_in": "infrared", "gruneisen_parameter": 0.27, "slope_cm-1_per_GPa": 5.3, "kinetic_energy_and_motion": "C 71%, O 29%; stretches C–O antisymmetrically"}, {"frequency_cm-1": 1442, "symmetry": "B2g", "allowed_in": "Raman", "gruneisen_parameter": 0.26, "slope_cm-1_per_GPa": 5.0, "kinetic_energy_and_motion": "C 71%, O 29%; stretches C–O antisymmetrically"}, {"frequency_cm-1": 1459, "symmetry": "B3u", "allowed_in": "infrared", "gruneisen_parameter": 0.28, "slope_cm-1_per_GPa": 5.5, "kinetic_energy_and_motion": "C 71%, O 28%; stretches C–O antisymmetrically"}, {"frequency_cm-1": 1514, "symmetry": "Ag", "allowed_in": "Raman", "gruneisen_parameter": 0.28, "slope_cm-1_per_GPa": 5.7, "kinetic_energy_and_motion": "C 73%, O 27%; stretches C–O antisymmetrically"}, {"frequency_cm-1": 1532, "symmetry": "B2g", "allowed_in": "Raman", "gruneisen_parameter": 0.28, "slope_cm-1_per_GPa": 5.8, "kinetic_energy_and_motion": "C 72%, O 28%; stretches C–O antisymmetrically"}, {"frequency_cm-1": 1546, "symmetry": "B3u", "allowed_in": "infrared", "gruneisen_parameter": 0.3, "slope_cm-1_per_GPa": 6.2, "kinetic_energy_and_motion": "C 73%, O 27%; stretches C–O antisymmetrically"}, {"frequency_cm-1": 1560, "symmetry": "B1u", "allowed_in": "infrared", "gruneisen_parameter": 0.31, "slope_cm-1_per_GPa": 6.4, "kinetic_energy_and_motion": "C 73%, O 27%; stretches C–O antisymmetrically"}], "bulk_modulus_GPa": 74, "percent_change_of_axes_for_1_percent_of_volume": {"a": 0.19, "b": 0.43, "c": 0.39}}, "structure": {"cell": {"a": 6.309, "b": 6.955, "c": 9.157}, "sites": [["Na", "4c", 0.1699, 0.25, 0.2178], ["Y", "4c", 0.0113, 0.25, 0.5773], ["C", "4c", 0.4579, 0.25, 0.5585], ["O", "4c", 0.1571, 0.25, 0.9567], ["O", "4c", 0.3346, 0.25, 0.447], ["O", "4c", 0.3672, 0.25, 0.6858], ["F", "8d", 0.0437, 0.5605, 0.6307]], "relaxed_in": "r²SCAN", "starting_structure": "a measured one from the Crystallography Open Database"}, "ground_state": {"method": "r²SCAN", "program": "dft", "energy_above_hull_meV_per_atom": 0, "magnetic_order": "none"}, "notes_on_the_results": {"notes": ["A separate calculation of its harmonic spectrum, by frozen waves, found no imaginary mode at its own wavevectors."]}, "run_times": {"this_property": ["r²SCAN relaxation in a fixed cell, 6 runs (32 atoms, 96 k-points): from 20 s (1 step) to 45 s (6 steps) on 16 vCPUs (Intel Xeon), summing to 3.4 min.", "r²SCAN DFPT Γ-point phonons with their ground state, 3 runs (32 atoms, 24 k-points): 84 s to 1.7 min each on 16 vCPUs (Intel Xeon), summing to 4.6 min.", "Together these used 2.1 vCPU-hours."]}}